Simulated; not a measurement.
{"formula": "Mg2Al2Po5", "space_group": "P-3m1", "property": "band gap", "method": {"name": "HSE06, without phonons or spin–orbit coupling, but for the values that name the coupling", "program": "dft"}, "notes": ["HSE06's band edges were sought on its k-mesh, at points where the ground state's bands lie at or near their edges, and where its own levels pointed to a narrower gap. So a place that symmetry doesn't fix is usually taken from those bands, and is only rough.", "The change that spin–orbit coupling makes to the gap is from HSE06 made self-consistent with it.", "In our tests on 16 gaps under 4 eV, HSE06 with the coupling was 0.2 eV narrower than measured on average, and it can be 1 eV narrower in an ionic crystal.", "Coordinates of k are in the reciprocal axes of the conventional cell.", "The remaining notes are on the crystal's structure and ground state.", "Nearly all the compounds of Po from which the hull is built are copies of like elements' compounds, so a missing competing phase is likelier than usual."], "caution": "Some of these results are doubtful; see the notes after them.", "structure": {"cell": {"a": 4.353, "c": 17.894}, "sites": [["Mg", "2d", "1/3", "2/3", 0.0998], ["Al", "2d", "1/3", "2/3", 0.6684], ["Po", "1a", 0, 0, 0], ["Po", "2d", "1/3", "2/3", 0.4019], ["Po", "2d", "1/3", "2/3", 0.8146]], "relaxed_in": "r²SCAN+rVV10", "starting_structure": "a calculated one, made by putting other elements into a structure from the Materials Project or the Crystallography Open Database, with its cell estimated from like compounds, by learned potentials and a fit to DFT's volumes"}, "values": {"band_gap_eV": 0.24, "gap_type": "indirect, but nearly direct", "valence_top_at": "near k = (0.1, 0, 0.17)", "conduction_bottom_at": "Γ", "least_direct_gap_eV": 0.27, "least_direct_gap_at": "Γ", "band_gap_with_spin_orbit_eV": 0.0}, "ground_state": {"method": "r²SCAN+rVV10", "program": "dft", "energy_above_hull_meV_per_atom": 42, "band_gap_eV": 0.11, "band_gap_with_spin_orbit_eV": 0.0, "magnetic_order": "none"}, "notes_on_the_results": {"notes": ["At their nearest, the two edges' k-points lie 0.17 Å⁻¹ apart.", "With the coupling, any gap is under 0.05 eV."], "on_the_method": {"known_error": "In our tests on 27 semiconductors to which it gave under 1 eV, HSE06 missed the measured gap by 0.2 eV on average."}}, "run_times": {"this_property": ["HSE06 single point with band energies, 6 runs (9 atoms): from 37 s (36 k-points, bands at 3 k-points) to 2.0 min (72 k-points, bands at 4 k-points) on 16 vCPUs (AMD EPYC), summing to 6.8 min.", "HSE06+SOC single point with band energies (9 atoms, 36 k-points, bands at 2 k-points): 3.2 min on 32 vCPUs (AMD EPYC).", "Together these used 3.5 vCPU-hours."]}}